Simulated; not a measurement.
{"formula": "Pb2PaMoO6", "space_group": "C2/m", "property": "band gap", "method": {"name": "HSE06, without phonons or spin–orbit coupling", "program": "dft", "known_error": "In our one test on a magnet of a 4d or 5d metal HSE06's gap was about 2 eV wider than the measured one, and in 44 magnetic insulators of 3d metals it missed by 0.7 eV on average."}, "notes": ["Whether the gap is direct is judged in the zone of the magnetic cell, which is twice as large as the crystal's primitive cell and folds its bands.", "Spin–orbit coupling, which is left out, may narrow this gap, as it does those of UO₃'s forms by 0.4 to 1.0 eV (Wei et al., 2025).", "Without it, HSE06's gaps for four of those are 0.3 to 1.3 eV wider than the measured ones.", "HSE06 with spin–orbit coupling isn't set up here for magnets.", "An atomic sphere holds only a third to three quarters of a 4d or 5d ion's spin.", "The remaining notes are on the crystal's structure and ground state.", "Few compounds of Pa have been made, so a missing competing phase is likelier than usual.", "The ground state's two gaps alone don't show whether spin–orbit coupling has inverted the bands.", "The gap in r²SCAN+U may be too narrow, but a U on Mo or W can also open a gap in a crystal that is really a metal.", "r²SCAN+U can choose the wrong magnetic order, or give one to a crystal that really has none."], "caution": "Some of these results are doubtful; see the notes after them.", "values": {"band_gap_eV": 1.09, "gap_type": "direct", "least_direct_gap_eV": 1.09, "band_gap_with_spin_orbit_eV": null, "sizes_of_the_largest_moments_within_atomic_spheres_μB": {"Mo": 1.71}}, "structure": {"cell": {"a": 10.164, "b": 5.921, "c": 6.115, "beta": 125.61}, "sites": [["Pb", "4i", 0.2454, 0, 0.7087], ["Pa", "2a", 0, 0, 0], ["Mo", "2d", 0, 0.5, 0.5], ["O", "4i", 0.2497, 0, 0.1717], ["O", "8j", 0.0576, 0.2547, 0.3113]], "relaxed_in": "r²SCAN+U (U = 2.7 eV on Mo)", "starting_structure": "a calculated one from the Alexandria database"}, "ground_state": {"method": "r²SCAN+U", "program": "dft", "energy_above_hull_meV_per_atom": 39, "band_gap_eV": 1.2, "band_gap_with_spin_orbit_eV": 0.95, "magnetic_order": "antiferromagnetic"}, "notes_on_the_results": {"notes": ["HSE06 can hold up moments and open a false gap in a compound of a 4d or 5d metal that is really a metal, as many ruthenates and molybdates are."]}, "run_times": {"this_property": ["HSE06 single point with band energies (20 atoms, 24 k-points, bands at 4 k-points, spin-polarised): 7.4 min on 16 vCPUs (Intel Xeon).", "PBEsol+U single point (20 atoms, 8 k-points, spin-polarised): 21 s on 4 vCPUs (Intel Xeon).", "HSE06 single point (20 atoms, 24 k-points, spin-polarised): 3.9 min on 16 vCPUs (Intel Xeon).", "Together these used 3.0 vCPU-hours."]}}